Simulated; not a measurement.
{"formula": "K2AcUS4", "space_group": "P2/m", "property": "effective masses", "method": {"name": "r²SCAN+rVV10 without spin–orbit coupling or phonons, as the bare bands' conductivity masses, averaged over each edge's carriers at 300 K", "program": "The DFT code and BoltzTraP2 26.3.1", "known_error": "We have no test on magnets or on f bands, whose masses depend strongly on the functional."}, "notes": ["A carrier's mass is the harmonic mean over directions.", "The distance to the next band is the least at one k-point, among the states within 0.1 eV of the edge.", "A density-of-states mass is that of one band with both spins which would hold as many carriers.", "The moments are held in their order, which a real crystal may have lost at 300 K. Another order, even of nearly the same energy, can halve or double a heavy mass.", "Values are capped at 50 mₑ. A heavier mass is only rough, and the interpolation's noise can make it far too light.", "In reality an actinide's 5f bands are much changed by spin–orbit coupling and by correlation, which are left out, so the figures for any edge that is made of them are only a rough guide.", "Coordinates of k are in the reciprocal axes of the conventional cell.", "The remaining notes are on the crystal's structure and ground state.", "A partly filled 5f shell has several states in r²SCAN, and a calculation can end in one that is up to 0.1 eV per atom above the lowest, with another gap and another ranking of the magnetic orders.", "The ground state's moments on uranium are the spins alone, without the orbital moments that spin–orbit coupling brings. The real moments on uranium, and their order, may be quite different, or they may vanish.", "r²SCAN puts the filled 5f levels of uranium too high and the empty ones too low, so the real gap may be much wider than r²SCAN's.", "With spin–orbit coupling a gap in r²SCAN+rVV10 is usually too narrow, so it needn't be nearer the real one than the gap without.", "r²SCAN+rVV10 can choose the wrong magnetic order, or give one to a crystal that really has none."], "caution": "Some of these results are doubtful; see the notes after them.", "structure": {"cell": {"a": 7.426, "b": 4.281, "c": 7.693, "beta": 108.78}, "sites": [["K", "1a", 0, 0, 0], ["K", "1e", 0.5, 0.5, 0], ["Ac", "1f", 0, 0.5, 0.5], ["U", "1g", 0.5, 0, 0.5], ["S", "2m", 0.2514, 0, 0.717], ["S", "2n", 0.2756, 0.5, 0.2903]], "relaxed_in": "r²SCAN+rVV10", "starting_structure": "a calculated one from the Alexandria database"}, "values": {"electron_mass_mₑ": 0.49, "electron_masses_by_direction_mₑ": {"along b": 0.35, "at 7° from the normal to the bc plane": 0.51, "at 7° from c": 0.77}, "electron_density_of_states_mass_mₑ": 0.38, "effective_density_of_conduction_states_at_300_K_per_cm3": 5.8e+18, "conduction_bottom_at": "zone-boundary point k = (0.5, 0.5, −0.5)", "distance_to_the_next_conduction_band_of_its_spin_eV": 0.09, "distance_to_the_conduction_bottom_of_the_other_spin_eV": 0.27, "hole_mass_mₑ": 1.8, "hole_masses_by_direction_mₑ": {"along b": 0.63, "at 2° from a": 24, "at 2° from the normal to the ab plane": "over 50"}, "hole_density_of_states_mass_mₑ": 3.3, "effective_density_of_valence_states_at_300_K_per_cm3": 1.5e+20, "valence_top_at": "Γ", "distance_to_the_next_valence_band_of_its_spin_eV": 0.08, "distance_to_the_valence_top_of_the_other_spin_eV": 2.75}, "ground_state": {"method": "r²SCAN+rVV10", "program": "dft", "energy_above_hull_meV_per_atom": 16, "magnetic_order": "ferromagnetic", "kind_of_order_is_decided_in_this_method": false}, "notes_on_the_results": {"notes": ["Spin–orbit coupling, which is left out, takes much of r²SCAN+rVV10's gap, so the real masses may be far from these, and even several times lighter.", "Holes, whose edge lies at Γ: 0.63 mₑ along b, 24.4 at 2° from a and 320 at 2° from the normal to the ab plane, with a harmonic mean of 1.84. Their density-of-states mass, that of one band with both spins which would hold as many carriers as all their valleys do, is 3.27 mₑ. At the edge's own wavevector, the next band of its spin lies 0.17 eV lower. Among the states within 0.1 eV of the edge, that vertical distance falls to about 0.08 eV. The other spin's edge lies about 2.75 eV lower.", "HSE06 puts the valence top at zone-boundary point k = (0.5, 0.5, −0.5), so the holes' masses may differ from these.", "The gap of these bands, 0.15 eV, is well under HSE06's, 1.02, so their edges may be other states than the real ones, or have other shapes.", "The remaining notes are on the crystal's structure and ground state.", "The magnetic order is undecided, since the lowest states are too close to rank with confidence.", "The gap depends on the order: in r²SCAN+rVV10 and on the same k-points, another state, with opposed spins and no net moment, has a gap that is 0.08 eV wider."]}, "run_times": {"this_property": ["r²SCAN+rVV10 single point with band energies, 5 runs (8 atoms, 200 k-points, spin-polarised): from 2.8 min to 4.4 min (both of those: bands at 320 k-points) on 16 vCPUs (Intel Xeon), summing to 18 min.", "BoltzTraP2, band interpolation and Boltzmann transport (8 atoms, 7 bands, 572 irreducible k-points): 5 s on 4 vCPUs (AMD EPYC).", "Together these used 4.8 vCPU-hours."]}}